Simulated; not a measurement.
{"formula": "SrMgAl4", "space_group": "P6/mmm", "property": "electric field gradients and quadrupole couplings", "method": {"name": "r²SCAN", "program": "dft", "known_error": "In our tests on 74 crystals, 83 quadrupole couplings of various elements lay typically 10% from the measured ones, and within 25% four times in five, though small ones can be far off."}, "notes": ["The gradients are for atoms at rest. Vzz is the tensor's principal value of largest size. A coupling is the size of eQVzz/h, for the isotope's tabulated quadrupole moment Q (Stone, IAEA, INDC(NDS)-0833, 2021)."], "caution": "Some of these results are doubtful; see the notes after them.", "values": {"sites": {"Sr": {"Vzz_1e21_V_per_m2": -1.54, "asymmetry": 0.0, "isotope": "87Sr", "quadrupole_coupling_size_MHz": 11.4, "highest_NQR_line_MHz": 1.9}, "Mg": {"Vzz_1e21_V_per_m2": -0.05, "asymmetry": 0.0, "isotope": "25Mg", "quadrupole_coupling_size_MHz": 0.24, "highest_NQR_line_MHz": 0.072}, "Al": {"Vzz_1e21_V_per_m2": 1.6, "asymmetry": 0.0, "Vzz_axis": "along c (towards a neighbouring Al)", "isotope": "27Al", "quadrupole_coupling_size_MHz": 5.67, "highest_NQR_line_MHz": 1.7}}}, "structure": {"cell": {"a": 4.62, "c": 7.286}, "sites": [["Sr", "1a", 0, 0, 0], ["Mg", "1b", 0, 0, 0.5], ["Al", "4h", "1/3", "2/3", 0.303]], "relaxed_in": "r²SCAN", "starting_structure": "a calculated one from the Alexandria database"}, "ground_state": {"method": "r²SCAN", "program": "dft", "energy_above_hull_meV_per_atom": 60, "magnetic_order": "none"}, "notes_on_the_results": {"notes": ["At Al, a coarser mesh of k-points changes the gradient by 6%.", "By Löwdin's projections, Al's p orbital along the axis of Vzz holds 0.73 electrons, and the two across it 0.82 each on average. These counts move charge from anions to cations, so they compare only between sites with like neighbours, and to about 0.03 electron. In our tests an imbalance of under 0.2 electron followed the gradient poorly.", "At Sr and Mg, a coarser mesh of k-points may change the gradient by up to a quarter, or by 0.04 × 10²¹ V/m² where it is small."]}, "run_times": {"this_property": ["r²SCAN single point with electric field gradients, 2 runs (6 atoms): 8 s (1,764 k-points) and 12 s (3,300 k-points) on 4 vCPUs (AMD EPYC).", "r²SCAN single point (6 atoms, 847 k-points): 7 s on 4 vCPUs (AMD EPYC).", "Together these used 1.8 vCPU-minutes."]}}